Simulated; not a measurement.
{"material": "amorphous W₅₀Ir₄₀Au₁₀", "nominal_atomic_percent": {"Au": 10.0, "Ir": 40.0, "W": 50.0}, "how_its_cells_were_made": "The learned potential PET-MAD-S 1.6 cooled 6 melts of about 100 atoms (starting temperature 2600 to 2900 K) at 21 to 190 K/ps, with its pressure corrected to DFT's, to 45% of their starting temperature, and then to 300 K in a few ps. VASP, in r²SCAN at one k-point, without spin, then relaxed each glass's atoms and volume at 0 K. So fast a quench leaves more disorder than a real glass has, and the composition may really crystallise or unmix.", "cell": "Number 1 of 6. One cell's values scatter about the glass's.", "atoms_in_the_cell": {"Au": 10, "Ir": 40, "W": 50}, "structure": {"method": "A learned potential's quench, relaxed in r²SCAN by VASP.", "cubic_cell_side_angstrom": 11.674, "positions_angstrom": {"Au": [[10.44, 11.57, 1.18], [8.23, 0.75, 7.49], [0.62, 2.26, 4.77], [7.21, 5.42, 1.31], [5.13, 3.89, 11.6], [1.07, 10.1, 1.47], [10.34, 0.58, 5.75], [7.66, 10.12, 0.51], [5.12, 1.22, 7.21], [10.88, 2.75, 7.09]], "Ir": [[5.17, 11.3, 4.91], [2.25, 9.82, 10.64], [7.98, 10.86, 9.6], [8.87, 10.28, 3.02], [8.8, 6.72, 4.78], [0.58, 5.31, 10.71], [4.3, 10.82, 2.22], [1.44, 8.4, 3.94], [6.91, 7.59, 11.54], [2.73, 5.06, 0.82], [3.14, 8.37, 1.79], [6.87, 2.56, 1.74], [11.66, 0.17, 8.39], [0.8, 2.71, 9.33], [5.02, 10.94, 9.33], [1.93, 0.52, 6.43], [5.23, 6.24, 9.92], [0.29, 10.07, 5.93], [4.22, 1.91, 9.9], [3.67, 10.15, 6.88], [2.3, 3.39, 2.88], [9.2, 1.45, 3.09], [10.25, 9.5, 8.11], [5.85, 8.66, 2.18], [4.23, 6.11, 5.01], [1.61, 6.94, 8.68], [0.3, 5.82, 4.74], [10.29, 8.77, 0.98], [7.5, 4.38, 3.77], [2.41, 4.31, 5.42], [4.75, 4.69, 2.72], [2.85, 7.28, 11.02], [0.09, 8.27, 10.56], [8.42, 2.77, 5.57], [6.86, 1.75, 9.63], [2.11, 0.76, 2.44], [10.24, 6.26, 2.56], [4.92, 3.71, 6.08], [6.46, 8.63, 9.08], [9.71, 1.59, 9.69]], "W": [[5.83, 0.47, 0.0], [9.24, 3.76, 1.74], [9.67, 5.22, 6.77], [2.45, 6.12, 3.22], [3.8, 5.81, 7.51], [6.33, 6.65, 3.84], [3.21, 0.19, 0.1], [4.27, 8.82, 4.22], [0.32, 4.68, 1.7], [7.73, 0.21, 4.95], [6.85, 5.49, 6.49], [4.36, 2.0, 1.97], [9.66, 6.07, 11.59], [10.42, 10.56, 10.44], [6.64, 0.03, 2.58], [10.6, 6.81, 8.86], [6.47, 10.37, 7.14], [2.8, 2.96, 7.64], [3.92, 8.43, 8.93], [6.06, 2.18, 4.26], [2.47, 10.74, 4.34], [4.8, 6.58, 0.94], [0.65, 0.67, 11.05], [2.19, 2.73, 11.63], [0.81, 4.97, 7.34], [11.62, 2.15, 2.15], [10.24, 4.24, 9.26], [5.54, 7.85, 6.59], [5.56, 3.97, 8.68], [10.63, 8.51, 3.84], [10.18, 4.08, 4.12], [7.81, 6.0, 9.28], [8.05, 3.74, 10.84], [6.98, 9.12, 4.71], [8.96, 8.37, 10.18], [0.76, 7.27, 1.19], [10.88, 3.06, 11.53], [3.0, 4.53, 9.72], [8.4, 1.22, 0.22], [11.22, 7.58, 6.4], [8.04, 3.42, 7.98], [9.28, 9.68, 5.74], [4.8, 9.3, 11.48], [1.24, 9.49, 8.34], [3.44, 1.87, 4.74], [8.25, 7.73, 7.28], [8.27, 7.82, 2.19], [11.39, 11.15, 3.64], [2.59, 0.25, 8.83], [2.49, 7.93, 6.28]]}}, "density": {"method": "The volume that VASP's r²SCAN gave after the learned potential's quench.", "known_error": "Against 31 measured amorphous metals it was 3% high on average, and its root-mean-square error in a change was 9%.", "g_per_cm3": 19.7}, "resistivity": {"method": "Calculated by the Kubo–Greenwood formula, in r²SCAN without spin, by our plane-wave PAW DFT code, at 500 eV on a shifted 3×3×3 mesh. The formula's delta function is broadened to a half-width of 0.1 eV at 1/e of its height. The conductivity is averaged over the axes. The structure is VASP's relaxed one, with no thermal motion, so the temperature enters only by the Fermi function. Spin–orbit coupling, localisation beyond the cell, and a real sample's impurities, voids and surfaces are left out.", "known_error": "It narrowly missed our bar on 93 measured amorphous metals with under 40% of Mn, Fe and Co. It was about 10% low on average, and the root-mean-square error of the logarithm was 26% (32% among films), against 53% for one constant. By a split made afterwards, the 71 that are based on transition metals give 21% against 28%, with 83% of clearly different pairs in the right order, where our bar is 85%. All ten that measure over 300 µΩ cm came out at 0.4 to 0.7 of that. Only one of the 93 held nitrogen, and none was a boride or phosphide of an early transition metal.", "cautions": ["Some of these results are doubtful; see the notes after them."], "at_300_k_microohm_cm": 164.0, "at_other_broadenings_microohm_cm": {"0.05 eV": 175.0, "0.2 eV": 159.0, "0.4 eV": 146.0}, "notes_on_the_results": {"cautions": ["In this cell, Bragg reflections are stronger than in most of our glasses, and such partial order can lower the resistivity.", "In this cell, the program found no broadening at which the conductivity is level at 300 K.", "Among the checked alloys that were calculated at 100 to 200 µΩ cm, one constant did as well as this method (22%), so a small difference from another such alloy may not be real."]}}, "density_of_states": {"method": "Our sums over the same levels, in r²SCAN without spin, by our plane-wave PAW DFT code, each broadened by exp(−x²/s²) with s = 0.15 eV, and counting both spins.", "known_error": "It wasn't checked against measurements. A measured Sommerfeld coefficient is larger than the bare one, by the electrons' coupling to vibrations and spins.", "at_the_fermi_level_per_ev_and_atom": 0.65}, "run_times": ["r²SCAN ground state and Kubo–Greenwood sums in our DFT code (100 atoms): 364 s on 16 vCPUs (AMD EPYC)."]}